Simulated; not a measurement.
{"formula": "C17H17FO2", "space_group": "P-1", "property": "relaxed structure and formation energy", "method": {"name": "r²SCAN+rVV10", "program": "dft", "known_error": "On molecular and organic crystals with hydrogen in our tests, none with a Hubbard U, it put 14 formation energies 0.1 eV per atom below their measured enthalpies, and made volumes 5% too small, on average. Its competing phases and elements may have used any of our builds. Put on one zero, their energies agreed within 0.13 meV per atom in nine of ten, but about one magnetic run in fifty ended in another state."}, "notes": ["The hull is built from a list of measured and predicted phases of these elements, in the same method. Most of those were relaxed by a learned potential and then loosely by DFT, which in a few left the potential's cell as it was.", "The formation energy leaves out zero-point energy, which matters with so much hydrogen.", "The cohesive energy is relative to free atoms, and not to free molecules.", "An organic compound can lie far above the hull and still keep, since its bonds change only over high barriers.", "The groups are judged by their atoms' distances, and leave out bonds to metals.", "A label such as C1 counts that element's sites, in the structure's order.", "The formation energy is relative to graphite, H₂ molecules, O₂ molecules and F₂ molecules.", "Our list of phases has no other structure of this formula, so none was compared.", "In a crystal of molecules, the gap in r²SCAN+rVV10 was typically 35 to 45% narrower than by G₀W₀ in our tests."], "values": {"formation_energy_eV_per_atom": -0.188, "energy_above_hull_meV_per_atom": 188, "cohesive_energy_eV_per_atom": 4.98, "band_gap_eV": 2.74, "gap_is_direct": false, "least_direct_gap_eV": 2.77, "density_g_per_cm3": 1.41, "volume_Å3_per_atom": 8.66, "magnetic_order": "none", "covalent_groups_of_non_metals_per_formula_unit": {"C17H17FO2": 1}, "dimensions_of_bonding": 0, "is_polar": false, "nearest_neighbours_Å": {"C–H": 1.08, "C–O": 1.22, "C–C": 1.33, "C–F": 1.36}, "neighbours": {"C1, C4 and C7": "1 H at 1.08 to 1.09 Å and 2 C at 1.37 to 1.39 Å (C–C–C 116 to 119°)", "C2 and C8": "3 C at 1.39 to 1.51 Å", "C3 and C15": "1 O at 1.22 Å and 2 C at 1.46 to 1.54 Å", "C5": "1 F at 1.36 Å and 2 C at 1.37 and 1.39 Å", "C6, C14 and C17": "3 H at 1.09 to 1.10 Å and 1 C at 1.50 to 1.52 Å", "C9 and C12": "1 H at 1.08 to 1.09 Å and 2 C (1 at 1.33 and 1 at 1.50 Å) (C–C–C 117 to 119°)", "C10, C13 and C16": "1 H at 1.09 to 1.10 Å and 3 C at 1.50 to 1.57 Å", "C11": "4 C (1 at 1.53, 1 at 1.54 and 2 at 1.57 Å)", "H1, H2, H3, H4, H5, H6, H7, H8, H9, H10, H11, H12, H13, H14, H15, H16 and H17": "1 C at 1.08 to 1.10 Å", "O1 and O2": "1 C at 1.22 Å", "F": "1 C at 1.36 Å"}, "lowest_mixture_of_other_formulas": [{"formula": "CH4", "space_group": "I-43m", "share_of_atoms": 0.405, "formation_energy_eV_per_atom": -0.258, "structure_is_from": "the Materials Project"}, {"formula": "C", "share_of_atoms": 0.378}, {"formula": "(H3O)F", "space_group": "Pnma", "share_of_atoms": 0.135, "formation_energy_eV_per_atom": -1.363, "structure_is_from": "the Materials Project"}, {"formula": "H2O", "space_group": "R-3", "share_of_atoms": 0.081, "formation_energy_eV_per_atom": -1.067, "structure_is_from": "the Materials Project"}], "energy_above_that_mixture_meV_per_atom": 188}, "structure": {"cell": {"a": 8.239, "b": 8.444, "c": 10.626, "alpha": 71.43, "beta": 80.55, "gamma": 66.27}, "sites": [["C", "2i", 0.0075, 0.3039, 0.166], ["C", "2i", 0.0308, 0.6093, 0.1884], ["C", "2i", 0.0736, 0.7557, 0.2], ["C", "2i", 0.1321, 0.3778, 0.8439], ["C", "2i", 0.1377, 0.5339, 0.854], ["C", "2i", 0.1243, 0.8456, 0.4315], ["C", "2i", 0.1691, 0.2959, 0.1966], ["C", "2i", 0.181, 0.4503, 0.209], ["C", "2i", 0.2255, 0.5112, 0.4939], ["C", "2i", 0.2538, 0.6737, 0.3998], ["C", "2i", 0.2617, 0.6752, 0.2507], ["C", "2i", 0.3239, 0.3493, 0.4774], ["C", "2i", 0.3406, 0.4794, 0.2353], ["C", "2i", 0.3637, 0.8286, 0.0174], ["C", "2i", 0.366, 0.79, 0.1648], ["C", "2i", 0.4484, 0.3422, 0.3574], ["C", "2i", 0.4476, 0.8472, 0.6561], ["H", "2i", -0.0064, 0.1856, 0.1566], ["H", "2i", -0.0133, 0.8653, 0.4232], ["H", "2i", 0.1268, 0.5301, 0.5746], ["H", "2i", 0.1472, 0.9648, 0.3674], ["H", "2i", 0.1401, 0.8355, 0.5342], ["H", "2i", 0.248, 0.2536, 0.8583], ["H", "2i", 0.242, 0.9445, 0.9824], ["H", "2i", 0.2823, 0.1699, 0.2085], ["H", "2i", 0.3128, 0.2266, 0.5448], ["H", "2i", 0.3583, 0.718, -0.0115], ["H", "2i", 0.3884, 0.6624, 0.4119], ["H", "2i", 0.3623, 0.926, 0.5716], ["H", "2i", 0.3623, 0.8472, 0.7464], ["H", "2i", 0.4309, 0.474, 0.1477], ["H", "2i", 0.4766, 0.8633, 0.9683], ["H", "2i", 0.467, 0.0818, 0.3444], ["H", "2i", 0.4539, 0.603, 0.6349], ["O", "2i", 0.0216, 0.085, 0.8266], ["O", "2i", 0.4418, 0.8518, 0.2139], ["F", "2i", 0.2917, 0.5298, 0.8869]], "relaxed_in": "r²SCAN+rVV10", "before_relaxation": {"source": "a measured one from the Crystallography Open Database", "space_group": "P-1", "cell": {"a": 8.383, "b": 8.493, "c": 11.091, "alpha": 72.03, "beta": 81.18, "gamma": 67.16}, "sites": [["C", "2i", 0.0152, 0.3064, 0.1611], ["C", "2i", 0.0321, 0.6044, 0.1957], ["C", "2i", 0.0715, 0.7515, 0.2097], ["C", "2i", 0.1273, 0.3878, 0.8336], ["C", "2i", 0.1289, 0.5398, 0.8495], ["C", "2i", 0.1363, 0.845, 0.4278], ["C", "2i", 0.1719, 0.3032, 0.1885], ["C", "2i", 0.1806, 0.454, 0.2078], ["C", "2i", 0.2306, 0.5136, 0.4836], ["C", "2i", 0.2581, 0.6752, 0.3952], ["C", "2i", 0.2578, 0.6778, 0.2533], ["C", "2i", 0.3217, 0.356, 0.4659], ["C", "2i", 0.3365, 0.4854, 0.2351], ["C", "2i", 0.3456, 0.8334, 0.0269], ["C", "2i", 0.3553, 0.794, 0.1672], ["C", "2i", 0.4409, 0.3485, 0.351], ["C", "2i", 0.4628, 0.838, 0.6649], ["H", "2i", 0.0069, 0.2057, 0.15], ["H", "2i", 0.0185, 0.856, 0.4249], ["H", "2i", 0.1496, 0.5245, 0.5509], ["H", "2i", 0.1556, 0.9454, 0.3675], ["H", "2i", 0.1582, 0.8408, 0.5114], ["H", "2i", 0.2261, 0.2854, 0.8417], ["H", "2i", 0.2432, 0.9349, 0.9981], ["H", "2i", 0.2706, 0.2013, 0.1939], ["H", "2i", 0.3121, 0.2532, 0.5227], ["H", "2i", 0.3414, 0.7327, 0.0072], ["H", "2i", 0.3753, 0.6635, 0.409], ["H", "2i", 0.3813, 0.9065, 0.599], ["H", "2i", 0.4023, 0.8306, 0.7461], ["H", "2i", 0.4147, 0.4864, 0.1598], ["H", "2i", 0.446, 0.8579, 0.9854], ["H", "2i", 0.4557, 0.1057, 0.3404], ["H", "2i", 0.4707, 0.6087, 0.6382], ["O", "2i", 0.0237, 0.094, 0.8124], ["O", "2i", 0.4376, 0.8512, 0.2102], ["F", "2i", 0.2799, 0.5408, 0.8801]]}}, "measured": ["Measured at 295 K: a = 8.383 Å, b = 8.493 Å, c = 11.091 Å, α = 72.03°, β = 81.18° and γ = 67.16° (Cao et al., The Journal of organic chemistry, 2016; COD 4037464). The relaxed volume is 7.3% smaller. In the measured cell, the relaxed fractional coordinates put every atom but H within 0.17 Å of its measured place, and every H within 0.33 Å. A measured place of H is often rough, above all where it was found with X-rays, which hardly see H and put it too near the atom that it is bonded to."], "notes_on_the_results": {"notes": ["DFT reaches this structure both by itself and after a learned potential has taken the relaxation's first steps. No distortion of lower symmetry was looked for, except any that an order of spins or orbitals brings, so the crystal may be unstable against one.", "Its volume ends 7% smaller than in the measured structure from which it began. The calculation leaves out thermal and zero-point expansion.", "The strongest bonds, judged by their lengths, form separate C₁₇H₁₇O₂F groups, and the shortest contact between those is H–F at 2.24 Å. Between atoms other than H it is C–F at 3.07 Å.", "No moments survive from a start with parallel spins.", "The band gap is indirect, from the zone-boundary point k = (0.5, 0, 0.5) to the zone-boundary point k = (0.5, 0.5, 0). The least direct gap lies at the zone-boundary point k = (0.5, 0.5, 0). Here k is in the reciprocal axes of the conventional cell."]}, "run_times": {"relaxation_and_ground_state": ["The learned potential PET-MAD, first guess at the structure, which DFT may not use (74 atoms): 56 s on 4 vCPUs (AMD EPYC).", "r²SCAN+rVV10 single point, 2 runs (74 atoms, 18 k-points, spin-polarised): 35 to 37 s each on 16 vCPUs (Intel Xeon).", "r²SCAN+rVV10 relaxation, 5 runs (74 atoms): from 16 s (12 k-points, 7 steps) to 24 s (18 k-points, 13 steps) on 16 vCPUs, summing to 98 s.", "r²SCAN+rVV10 single point with band energies, 3 runs (74 atoms, 18 k-points): from 23 s (bands at 45 k-points) to 57 s (bands at 59 k-points) on 16 vCPUs (Intel Xeon), summing to 2.0 min.", "Together these used 81 vCPU-minutes."]}}